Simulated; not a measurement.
{"subject": "A step of wet etching: the Ge–Si bond of Ge(SiH₃)(OH)₂–SiH₃, attacked in water by H₂O₂, as an oxidant, with 1 further water molecule", "context": "The cluster is a free molecule that stands for one site of SiGe, with no lattice to hold it. The etchant is met in peroxide baths. Clusters and etchants are crossed systematically, so this needn't be a workable etch, and one step's rate isn't a film's etch rate.", "cluster_smiles": "[OH][Ge:1]([OH])([SiH3])[SiH3:2]", "etchant_smiles": "[OH:3][OH:4]", "numbered_atoms": "1 is the centre, 2 leaves it, and 3 or an atom like it attacks, and parts from 4. Protons on N, O, S and halogens are free to move, so the names are of the starting forms.", "total_charge": 0, "method": {"search": "A learned potential (OrbMol-v2), with a correction for the solvent that we fitted to DFT, searched at random for the complexes, intermediates and saddles, with protons passing directly or by way of the other molecules. It kept only paths on which the named etchant breaks the named bond, though a water may bind the centre too, and which leave the cluster's other bonds whole. So an attack by another of the molecules, on another bond or on a capping group may be faster. Most of that search ran on a quicker network that we taught to copy the potential, which then refined the lowest. A further search sought only a 1,2-shift, in which the oxidant's O binds one end of the bond, and the other end moves on to it as the oxidant splits. All structures are closed shells, so no path by way of radicals, or of the solid's own electrons and holes, was searched.", "structures_and_vibrations": "B3LYP-D4 in PySCF, in a C-PCM continuum of water with SMD's radii (but at least 2 Å for metals), then converged the lowest candidates, followed each saddle downhill to both its ends by relaxations in short steps, and gave the vibrations, by differences of its forces. Its basis is def2-SVP on H to F, and def2-TZVP on heavier atoms without the main groups' f functions, with diffuse functions on N, chalcogens and halogens. Every structure, vibration and energy here is from DFT or beyond. ", "energies": "Final energies are single points by PySCF, in the def2-TZVPD basis with density fitting, in SMD's continuum of water at 25 °C, with SMD18's radii for Br and I and at least 2 Å for each metal. Elements past Kr have def2's scalar-relativistic core potentials, and there is no other relativity, no spin–orbit coupling and no counterpoise correction. The second continuum is C-PCM, with 1.2 times the van der Waals radii (1.32 Å for H, and at least 2.4 Å for metals) and no surface tensions. The values in a vacuum are on the same structures. There most ions with two or more negative charges don't bind their last electrons, which only the basis holds in. CCSD(T) is a composite estimate of its basis limit in a vacuum, with ωB97M-V's solvation energy added: Hartree–Fock in quadruple zeta, MP2's correlation extrapolated from triple and quadruple zeta (both by PySCF), and Psi4's DLPNO-CCSD(T) less its local MP2 in triple zeta, with its normal cut-offs, but for a tight one on pairs and looser ones on triples. The bases are jun-cc-pV(n+d)Z for H, B to F and Al to Cl, cc-pwCVnZ for the d block, and aug-cc-pwCVnZ less its highest diffuse shell for the heavier p block, with core potentials from Cu on. The d block's outer cores and the heavier p block's d shells are correlated, and other cores are frozen. On 14 small reactions of ours, the local approximation was 0.014 eV (0.6% of their mean size) from canonical CCSD(T) on average, and at most 0.04 eV (3%), and bound every complex a little too weakly.", "charges_and_bond_orders": "Charges, Wiberg's bond orders (both in intrinsic atomic orbitals) and frontier levels are ωB97M-V's in SMD. Atoms are numbered by their lines in that point's own structure, and angles are in degrees.", "free_energies": "A free energy adds to each method's energy the zero-point and thermal terms of a rigid rotor and harmonic oscillator, with Grimme's free-rotor entropy for soft modes, at 1 mol/L. Each state is the lowest arrangement that was found for it, with no symmetry number or entropy of conformers, so values are for one bond. Changes of conformer and of hydrogen bonds, the moves of protons away from an intermediate's centre or within the reactants' and products' complexes, and a metal's uptake of water are all taken to be fast.", "barriers_and_rates": "The barrier is the largest rise in free energy along the path, from the separate reactants, their complex, or any intermediate that is reached before that rise's top. B3LYP-D4, with estimated thermal terms, judges which minima off the path are so reached. But where such a minimum seemed deep enough to raise the barrier, and its way in lay within about 30 kJ/mol of that top, ωB97M-V at 25 °C settles it for all methods. Every method's barrier is along the path that is lowest by ωB97M-V, which needn't be its own lowest. Rates are Eyring's, with no tunnelling or recrossing. The continuum is that of pure water at 25 °C at every temperature, which is a rough stand-in for a hot or concentrated bath, and its own entropy is counted in the energy. Bringing molecules together costs a gas's entropy here, so a barrier from the separate reactants probably grows too fast with temperature, by roughly 15 kJ/mol in 100 K, and these rates give no reliable activation energy."}, "known_errors": "These calculations missed their check against measurements, in every method. On 31 measured rates of molecules in water, ωB97M-V's barriers are 13 kJ/mol (17%) off on average, which is over a hundredfold in rate. It orders 49 of 53 clearly different pairs of molecules' rates rightly, but its differences are about as far off as the measured ones are large. Against 19 etch rates of Si, Ge and their compounds, each taken as one site's barrier, it's 27 kJ/mol (30%) off, and orders only 16 of 21 clear pairs rightly, so it doesn't predict selectivities. Its 22 activation energies are 30 kJ/mol (51%) too low on average. No molecule tested an oxidation, fluoride's attack on Si, or any bond of Si or Ge but Si–O, and nothing tested HfO₂, ZrO₂, a low-k film or any III–V compound but AlN. For bonds of Ge, ωB97M-V rightly makes SiGe slower than Si in TMAH, but with a barrier 40 kJ/mol (46%) too high. That of Ge in H₂O₂ is 57 (83%) too high, which wrongly makes it slower than Si there, though it really etches far faster. In our oxidations by peroxides, ωB97M-V is on average 14 kJ/mol (about 12% of the barrier) above CCSD(T) at 100 highest saddles whose O–O is over 1.7 Å, by up to 49, but on average level with it at 292 shorter ones. So a barrier with a long O–O is probably too high, and its choice between two mechanisms with unlike O–O lengths is unreliable. The products' complex is the lowest oxidised form that was found, which may lie further steps beyond the last saddle. In our own tests, three new searches in place of the one, with an earlier and less thorough way of following them up, moved 102 barriers by 4 kJ/mol (6%) on average, 13 of them by over 10, and by at most 26. Converging and vibrating the structures again in a triple-zeta basis on every atom moved 21 smaller cases' barriers by 1.2 kJ/mol (1.4%) on average, and by at most 4. The forces leave out the grid's response. Adding it, on a finer grid, moved 34 structures' free energies by 0.3 kJ/mol on average (0.4% of a typical barrier), and by at most 3.", "separate_reactants": {"about": "The zero of every level is the cluster alone at 1 mol/L, and the etchant together with its waters at 1 mol/L, each in the continuum.", "cluster": {"centre": "Ge2", "centre's_charge": 0.85, "centre's_neighbours": [{"atoms": "Ge2–Si5", "group": "SiH₃, which leaves", "length_ang": 2.409, "bond_order": 0.93, "charge": 0.41}, {"atoms": "Ge2–O1", "group": "OH", "length_ang": 1.83, "bond_order": 0.74, "charge": -0.89, "hydrogen_bonds_accepted": 0, "angle_from_the_leaving_atom": 109}, {"atoms": "Ge2–O3", "group": "OH", "length_ang": 1.83, "bond_order": 0.74, "charge": -0.89, "hydrogen_bonds_accepted": 0, "angle_from_the_leaving_atom": 110}, {"atoms": "Ge2–Si4", "group": "SiH₃", "length_ang": 2.398, "bond_order": 0.96, "charge": 0.44, "angle_from_the_leaving_atom": 123}], "highest_filled_eV": -9.511, "lowest_empty_eV": 0.824}, "etchant_with_its_waters": {"molecules": "H₂O₂ + H₂O", "highest_filled_eV": -10.835}}, "mechanism": "oxidation in several steps", "lowest_path_found": [{"point": "the reactants' complex", "molecules": "GeSi₂H₈O₂ + H₂O₂ + H₂O", "free_energy_at_25_C_kJ_per_mol": {"ωB97M-V": 20.4, "PBE0-D3(BJ)": 16.4, "r²SCAN-D4": 15.9, "LC-ωPBE-D3(BJ)": 21.6, "CCSD(T)": 21.2, "ωB97M-V in C-PCM": 19.6}, "energy_without_thermal_terms_by_ωB97M-V_kJ_per_mol": -37.4, "centre": "Ge2", "centre's_charge": 0.83, "centre's_neighbours": [{"atoms": "Ge2–Si5", "group": "SiH₃, which leaves", "length_ang": 2.409, "bond_order": 0.94, "charge": 0.44}, {"atoms": "Ge2–O1", "group": "OH", "length_ang": 1.839, "bond_order": 0.72, "charge": -0.83, "hydrogen_bonds_accepted": 1, "angle_from_the_leaving_atom": 109}, {"atoms": "Ge2–O3", "group": "OH", "length_ang": 1.836, "bond_order": 0.73, "charge": -0.83, "hydrogen_bonds_accepted": 1, "angle_from_the_leaving_atom": 110}, {"atoms": "Ge2–Si4", "group": "SiH₃", "length_ang": 2.401, "bond_order": 0.96, "charge": 0.45, "angle_from_the_leaving_atom": 124}]}, {"point": "saddle 1", "what": "Between the two ends of its descents, Si5–O6 forms, H19 moves from O6 to O8 and H20 moves from O8 to O3.", "unstable_mode_per_cm": "701i", "that_mode_mostly_changes": ["O8–H20", "O3–H20"], "free_energy_at_25_C_kJ_per_mol": {"ωB97M-V": 90.2, "PBE0-D3(BJ)": 83.7, "r²SCAN-D4": 72.6, "LC-ωPBE-D3(BJ)": 95.8, "CCSD(T)": 101.2, "ωB97M-V in C-PCM": 90.1}, "energy_without_thermal_terms_by_ωB97M-V_kJ_per_mol": 34.6, "centre": "Ge2", "centre's_charge": 0.78, "centre's_neighbours": [{"atoms": "Ge2–Si5", "group": "SiH₃(O), which leaves", "length_ang": 2.429, "bond_order": 0.89, "charge": 0.56}, {"atoms": "Ge2–O1", "group": "OH", "length_ang": 1.823, "bond_order": 0.79, "charge": -0.89, "hydrogen_bonds_accepted": 0, "angle_from_the_leaving_atom": 111}, {"atoms": "Ge2–O3", "group": "OH₂", "length_ang": 1.931, "bond_order": 0.58, "charge": -0.74, "hydrogen_bonds_accepted": 0, "angle_from_the_leaving_atom": 105}, {"atoms": "Ge2–Si4", "group": "SiH₃", "length_ang": 2.41, "bond_order": 0.95, "charge": 0.44, "angle_from_the_leaving_atom": 128}], "other_changing_bonds": [{"atoms": "O3–H20", "length_ang": 1.204, "bond_order": 0.43}, {"atoms": "Si5–O6", "length_ang": 2.04, "bond_order": 0.29}, {"atoms": "O6–H19", "length_ang": 1.508, "bond_order": 0.21}, {"atoms": "O8–H19", "length_ang": 1.04, "bond_order": 0.63}, {"atoms": "O8–H20", "length_ang": 1.215, "bond_order": 0.41}]}, {"point": "intermediate 1", "what": "an intermediate with the bond whole", "molecules": "GeSi₂H₁₀O₄ + H₂O", "free_energy_at_25_C_kJ_per_mol": {"ωB97M-V": 88.6, "PBE0-D3(BJ)": 89.1, "r²SCAN-D4": 79.7, "LC-ωPBE-D3(BJ)": 101.0, "CCSD(T)": 98.3, "ωB97M-V in C-PCM": 88.9}, "energy_without_thermal_terms_by_ωB97M-V_kJ_per_mol": 26.6, "centre": "Ge2", "centre's_charge": 0.75, "centre's_neighbours": [{"atoms": "Ge2–Si5", "group": "SiH₃(O), which leaves", "length_ang": 2.462, "bond_order": 0.81, "charge": 0.63}, {"atoms": "Ge2–O1", "group": "OH", "length_ang": 1.82, "bond_order": 0.8, "charge": -0.87, "hydrogen_bonds_accepted": 0, "angle_from_the_leaving_atom": 113}, {"atoms": "Ge2–O3", "group": "OH₂", "length_ang": 2.014, "bond_order": 0.48, "charge": -0.68, "hydrogen_bonds_accepted": 0, "angle_from_the_leaving_atom": 102}, {"atoms": "Ge2–Si4", "group": "SiH₃", "length_ang": 2.414, "bond_order": 0.95, "charge": 0.44, "angle_from_the_leaving_atom": 134}]}, {"point": "held point 1", "what": "No clearly lower saddle was found for this part, in which Ge2–Si5 breaks. So B3LYP-D4 held that bond at a series of lengths, and relaxed each structure from its neighbour, starting from an arrangement that the learned potential had searched for. All of that scan lies under a minimum with the bond whole, in another arrangement, so this is that minimum, with the bond held. Any barrier between the two arrangements isn't counted.", "scan's_lengths_ang": [2.49, 2.61, 2.76, 2.92, 3.07], "scan's_B3LYP-D4_energies_above_a_minimum_with_the_bond_whole_kJ_per_mol": [-17.0, -25.1, -31.1, -34.3, -36.6], "free_energy_at_25_C_kJ_per_mol": {"ωB97M-V": 87.5, "PBE0-D3(BJ)": 87.9, "r²SCAN-D4": 78.6, "LC-ωPBE-D3(BJ)": 99.9, "CCSD(T)": 97.1, "ωB97M-V in C-PCM": 87.7}, "energy_without_thermal_terms_by_ωB97M-V_kJ_per_mol": 26.6, "note": "By ωB97M-V, with the thermal terms, it lies under a neighbouring minimum, and so is no barrier from that side.", "centre": "Ge2", "centre's_charge": 0.75, "centre's_neighbours": [{"atoms": "Ge2–Si5", "group": "SiH₃(O), which leaves", "length_ang": 2.462, "bond_order": 0.81, "charge": 0.63}, {"atoms": "Ge2–O1", "group": "OH", "length_ang": 1.82, "bond_order": 0.8, "charge": -0.87, "hydrogen_bonds_accepted": 0, "angle_from_the_leaving_atom": 113}, {"atoms": "Ge2–O3", "group": "OH₂", "length_ang": 2.014, "bond_order": 0.48, "charge": -0.68, "hydrogen_bonds_accepted": 0, "angle_from_the_leaving_atom": 102}, {"atoms": "Ge2–Si4", "group": "SiH₃", "length_ang": 2.414, "bond_order": 0.95, "charge": 0.44, "angle_from_the_leaving_atom": 134}]}, {"point": "intermediate 2", "what": "an intermediate with the bond broken and nothing in its place", "molecules": "GeSiH₆O₂ + SiH₄O₂ + H₂O", "free_energy_at_25_C_kJ_per_mol": {"ωB97M-V": 32.6, "PBE0-D3(BJ)": 46.9, "r²SCAN-D4": 39.7, "LC-ωPBE-D3(BJ)": 66.9, "CCSD(T)": 36.8, "ωB97M-V in C-PCM": 26.0}, "energy_without_thermal_terms_by_ωB97M-V_kJ_per_mol": -27.3, "centre": "Ge2", "centre's_charge": 0.42, "centre's_neighbours": [{"atoms": "Ge2–Si5", "group": "SiH₃(O), which leaves", "length_ang": 5.315, "bond_order": 0, "charge": 1.01}, {"atoms": "Ge2–O1", "group": "OH", "length_ang": 1.911, "bond_order": 0.71, "charge": -0.83, "hydrogen_bonds_accepted": 1, "angle_from_the_leaving_atom": 46}, {"atoms": "Ge2–O3", "group": "OH₂", "length_ang": 2.126, "bond_order": 0.43, "charge": -0.69, "hydrogen_bonds_accepted": 0, "angle_from_the_leaving_atom": 86}, {"atoms": "Ge2–Si4", "group": "SiH₃", "length_ang": 2.497, "bond_order": 0.99, "charge": 0.32, "angle_from_the_leaving_atom": 49}]}, {"point": "saddle 2", "what": "Between the two ends of its descents, Ge2–O7 forms, O6–O7 breaks, H19 moves from O8 to O6 and H20 moves from O3 to O8.", "unstable_mode_per_cm": "303i", "that_mode_mostly_changes": ["O6–O7", "Ge2–O7"], "free_energy_at_25_C_kJ_per_mol": {"ωB97M-V": 74.0, "PBE0-D3(BJ)": 82.6, "r²SCAN-D4": 54.6, "LC-ωPBE-D3(BJ)": 120.5, "CCSD(T)": 70.6, "ωB97M-V in C-PCM": 68.5}, "energy_without_thermal_terms_by_ωB97M-V_kJ_per_mol": 23.3, "centre": "Ge2", "centre's_charge": 0.46, "centre's_neighbours": [{"atoms": "Ge2–Si5", "group": "SiH₃(O), which leaves", "length_ang": 4.81, "bond_order": 0, "charge": 1.02}, {"atoms": "Ge2–O1", "group": "OH", "length_ang": 1.874, "bond_order": 0.76, "charge": -0.9, "hydrogen_bonds_accepted": 0, "angle_from_the_leaving_atom": 68}, {"atoms": "Ge2–O3", "group": "OH₂", "length_ang": 2.155, "bond_order": 0.4, "charge": -0.69, "hydrogen_bonds_accepted": 0, "angle_from_the_leaving_atom": 88}, {"atoms": "Ge2–Si4", "group": "SiH₃", "length_ang": 2.506, "bond_order": 0.94, "charge": 0.32, "angle_from_the_leaving_atom": 160}, {"atoms": "Ge2–O7", "group": "OH(O)", "length_ang": 2.579, "bond_order": 0.15, "charge": -0.39, "hydrogen_bonds_accepted": 0, "angle_from_the_leaving_atom": 21}], "other_changing_bonds": [{"atoms": "O6–O7", "length_ang": 1.573, "bond_order": 0.89}]}, {"point": "the products' complex", "molecules": "GeSi₂H₈O₃ + 2 H₂O", "free_energy_at_25_C_kJ_per_mol": {"ωB97M-V": -441.5, "PBE0-D3(BJ)": -424.2, "r²SCAN-D4": -437.9, "LC-ωPBE-D3(BJ)": -433.7, "CCSD(T)": -447.3, "ωB97M-V in C-PCM": -444.8}, "energy_without_thermal_terms_by_ωB97M-V_kJ_per_mol": -499.9, "centre": "Ge2", "centre's_charge": 1.32, "centre's_neighbours": [{"atoms": "Ge2–Si5", "group": "SiH₃(O), which leaves", "length_ang": 3.209, "bond_order": 0, "charge": 1.03}, {"atoms": "Ge2–O1", "group": "OH", "length_ang": 1.786, "bond_order": 0.81, "charge": -0.89, "hydrogen_bonds_accepted": 0}, {"atoms": "Ge2–O3", "group": "OH", "length_ang": 1.815, "bond_order": 0.72, "charge": -0.84, "hydrogen_bonds_accepted": 1}, {"atoms": "Ge2–Si4", "group": "SiH₃", "length_ang": 2.392, "bond_order": 0.92, "charge": 0.45}, {"atoms": "Ge2–O6", "group": "O(Si)", "length_ang": 1.795, "bond_order": 0.72, "charge": -0.98, "hydrogen_bonds_accepted": 0}], "imaginary_modes_counted_as_real_per_cm": ["23i"]}], "barrier": {"at_25_C_kJ_per_mol": {"ωB97M-V": 90.2, "PBE0-D3(BJ)": 89.1, "r²SCAN-D4": 79.7, "LC-ωPBE-D3(BJ)": 120.5, "CCSD(T)": 101.2, "ωB97M-V in C-PCM": 90.1}, "range_over_the_methods_kJ_per_mol": 40.8, "that_range_as_percent_of_ωB97M-V's_barrier": 45, "by_ωB97M-V_it_runs": "from the separate reactants to saddle 1", "its_parts_by_ωB97M-V_kJ_per_mol": {"energy_in_a_vacuum": 9.8, "the_continuum": 24.9, "zero_point_energy": 0.8, "thermal_enthalpy": -5.7, "minus_T_times_entropy": 60.5}, "the_same_rise_by_the_structures'_B3LYP-D4_kJ_per_mol": 84.6}, "rates": [{"celsius": 25, "barrier_by_ωB97M-V_kJ_per_mol": 90.2, "log10_of_the_rate_per_second_with_1_mol_per_L_of_etchant": {"ωB97M-V": -3.0, "PBE0-D3(BJ)": -2.8, "r²SCAN-D4": -1.2, "LC-ωPBE-D3(BJ)": -8.3, "CCSD(T)": -4.9, "ωB97M-V in C-PCM": -3.0}, "log10_of_the_dilute_rate_constant_from_the_separate_reactants_by_ωB97M-V_L_per_mol_s": -3.0}, {"celsius": 80, "barrier_by_ωB97M-V_kJ_per_mol": 101.4, "log10_of_the_rate_per_second_with_1_mol_per_L_of_etchant": {"ωB97M-V": -2.1, "PBE0-D3(BJ)": -1.8, "r²SCAN-D4": -0.4, "LC-ωPBE-D3(BJ)": -6.3, "CCSD(T)": -3.8, "ωB97M-V in C-PCM": -2.1}}], "net_reaction": {"about": "That bond's reaction with the neutral reagent, between separate molecules in the continuum with no explicit water, each at 1 mol/L but for water, which is pure. The path's own products may differ from these, as by taking up water. Against eight measured equilibria, ωB97M-V's net reactions are 28 kJ/mol (109%) too favourable for the four in which HF replaces a borate's OH, and 6 (47%) off on average for the rest.", "smiles": "OO + [OH][Ge]([OH])([SiH3])[SiH3] >> O + [OH][Ge]([OH])([SiH3])[O][SiH3]", "free_energy_at_25_C_kJ_per_mol": {"ωB97M-V": -456.6, "PBE0-D3(BJ)": -434.8, "r²SCAN-D4": -448.8, "LC-ωPBE-D3(BJ)": -449.6, "CCSD(T)": -465.3, "ωB97M-V in C-PCM": -457.1}, "energy_without_thermal_terms_by_ωB97M-V_kJ_per_mol": -472.5}, "other_saddles_or_held_points": {"about": "These are the structures' own B3LYP-D4 energies, with no thermal terms, above the reactants' complex. None is on the paths above.", "list": [{"between": ["the reactants' complex", "an adduct"], "is_a_saddle": true, "energy_kJ_per_mol": 83.9, "changing_bonds_ang": ["O–H 1.22", "Ge–O 2.28", "O–H 1.42", "O–H 1.07", "O–H 1.20"]}, {"between": ["intermediate 2", "a side reaction's product"], "is_a_saddle": true, "energy_kJ_per_mol": 108.0, "changing_bonds_ang": ["Ge–Si 2.53", "O–H 1.04", "Si–H 1.60", "O–O 1.73", "O–H 1.71", "O–H 1.51"]}, {"between": ["the reactants' complex", "the products' complex"], "is_a_saddle": true, "energy_kJ_per_mol": 110.4, "changing_bonds_ang": ["Ge–Si 2.61", "Ge–O 2.62", "Si–O 1.87", "O–O 1.72", "O–H 1.05"]}, {"between": ["the products' complex", "an adduct"], "is_a_saddle": true, "energy_kJ_per_mol": 115.6, "changing_bonds_ang": ["Ge–Si 2.48", "Ge–O 2.06", "Si–O 2.44", "O–O 1.61", "O–H 1.09", "O–H 1.37"]}, {"between": ["the reactants' complex", "the products' complex"], "is_a_saddle": true, "energy_kJ_per_mol": 127.4, "changing_bonds_ang": ["Ge–Si 2.48", "Ge–O 2.11", "Si–O 2.45", "O–O 1.60"]}, {"between": ["the products' complex", "an adduct"], "is_a_saddle": true, "energy_kJ_per_mol": 131.0, "changing_bonds_ang": ["Ge–Si 2.48", "Ge–O 2.09", "Si–O 2.45", "O–O 1.60"]}]}, "starts_in_the_search": 17282, "series": ["Ge–SiH₃, with OH or SiH₃ on the centre, in which what changes is the number of SiH₃ groups on the centre", "Ge(SiH₃)–SiH₃, with H or OH on the centre, in which what changes is the number of OH groups on the centre", "Ge(SiH₃)–SiH₃, with OH or F on the centre, in which what changes is the number of F groups on the centre", "M(OH)₂ with two M′H₃ groups, one of which leaves, in which what changes is the elements M and M′", "Ge(SiH₃)(OH)₂–SiH₃ with each etchant"], "structures_ang": {"the separate cluster": ["O -0.869 -1.745 0.795", "Ge -0.064 -0.153 0.389", "O 0.074 0.758 1.970", "Si 2.197 -0.765 -0.128", "Si -1.464 1.079 -1.136", "H -1.830 -1.659 0.901", "H -0.764 1.171 2.234", "H 2.761 -1.532 1.010", "H 2.994 0.466 -0.354", "H 2.204 -1.599 -1.355", "H -0.835 2.392 -1.423", "H -1.609 0.303 -2.392", "H -2.795 1.282 -0.510"], "the reactants' complex": ["O 1.484 0.224 -0.654", "Ge -0.288 0.711 -0.592", "O -0.696 0.855 1.192", "Si -1.448 -1.279 -1.268", "Si -0.542 2.858 -1.656", "O 2.122 -2.142 0.432", "O 2.367 -1.777 1.807", "O -0.139 -1.363 2.684", "H 2.097 0.949 -0.450", "H -0.394 1.684 1.595", "H -2.876 -0.946 -1.486", "H -0.845 -1.779 -2.527", "H -1.318 -2.292 -0.193", "H -0.150 2.725 -3.080", "H 0.336 3.838 -0.969", "H -1.961 3.275 -1.550", "H 1.938 -1.260 0.004", "H 1.442 -1.675 2.173", "H -0.744 -2.052 2.368", "H -0.383 -0.554 2.168"], "saddle 1": ["O -0.810 -0.171 -1.773", "Ge 0.123 0.736 -0.496", "O 1.718 -0.343 -0.362", "Si 0.907 2.733 -1.595", "Si -0.942 0.543 1.679", "O -1.050 -1.465 1.338", "O -1.916 -1.844 0.233", "O 1.202 -2.442 0.707", "H -1.341 -0.852 -1.308", "H 2.215 -0.432 -1.194", "H -0.261 3.602 -1.883", "H 1.853 3.444 -0.701", "H 1.588 2.365 -2.862", "H -2.431 0.506 1.626", "H -0.142 0.013 2.821", "H -0.787 2.034 1.996", "H -2.808 -1.666 0.583", "H 1.100 -3.166 0.068", "H 0.246 -2.161 1.007", "H 1.536 -1.433 0.117"], "intermediate 1": ["O -2.731 0.381 0.776", "Ge -0.996 -0.054 0.438", "O -1.065 0.170 -1.563", "Si -0.985 -2.459 0.645", "Si 0.591 1.717 1.077", "O 1.921 0.701 0.187", "O 1.974 -0.675 0.654", "O 1.336 0.268 -2.381", "H -2.836 1.336 0.921", "H -1.631 -0.449 -2.057", "H -0.025 -3.019 -0.336", "H -2.340 -3.016 0.395", "H -0.554 -2.801 2.023", "H -0.606 2.532 1.607", "H 1.106 2.785 0.159", "H 1.239 1.475 2.399", "H 2.508 -0.608 1.466", "H 1.532 1.044 -2.930", "H 1.690 0.483 -1.471", "H -0.128 0.191 -2.009"], "held point 1": ["O -2.731 0.381 0.776", "Ge -0.996 -0.054 0.438", "O -1.065 0.170 -1.563", "Si -0.985 -2.459 0.645", "Si 0.591 1.717 1.077", "O 1.921 0.701 0.187", "O 1.974 -0.675 0.654", "O 1.336 0.268 -2.381", "H -2.836 1.336 0.921", "H -1.631 -0.449 -2.057", "H -0.025 -3.019 -0.336", "H -2.340 -3.016 0.395", "H -0.554 -2.801 2.023", "H -0.606 2.532 1.607", "H 1.106 2.785 0.159", "H 1.239 1.475 2.399", "H 2.508 -0.608 1.466", "H 1.532 1.044 -2.930", "H 1.690 0.483 -1.471", "H -0.128 0.191 -2.009"], "intermediate 2": ["O 0.361 -2.114 -0.228", "Ge 1.898 -1.757 0.850", "O 2.710 -0.331 -0.502", "Si 0.820 0.099 2.127", "Si -2.721 0.756 0.071", "O -1.490 0.443 -1.048", "O -1.602 -0.954 -1.435", "O 1.051 1.288 -1.688", "H 0.495 -2.946 -0.709", "H 2.066 0.297 -0.973", "H 0.129 1.166 1.345", "H -0.188 -0.443 3.087", "H 1.845 0.795 2.964", "H -2.562 -0.115 1.254", "H -2.516 2.184 0.395", "H -4.033 0.521 -0.571", "H -0.814 -1.377 -0.942", "H 0.131 1.044 -1.437", "H 1.171 2.195 -1.367", "H 3.250 -0.749 -1.193"], "saddle 2": ["O -1.922 -0.070 -0.643", "Ge -1.171 -0.827 0.899", "O -0.263 1.015 1.552", "Si -3.183 -0.285 2.291", "Si 1.901 -0.814 -2.802", "O 2.343 -0.613 -1.188", "O 1.053 -1.031 -0.391", "O 1.949 1.740 0.283", "H -1.318 -0.202 -1.391", "H -0.836 1.797 1.484", "H -2.929 -0.509 3.745", "H -3.660 1.124 2.146", "H -4.329 -1.170 1.922", "H 3.068 -0.289 -3.549", "H 1.673 -2.247 -3.096", "H 0.680 -0.030 -3.096", "H 1.421 -1.759 0.149", "H 2.690 1.930 0.879", "H 2.244 0.981 -0.266", "H 0.590 1.259 1.073"], "the products' complex": ["O 1.430 1.021 -0.104", "Ge -0.117 0.614 -0.900", "O 0.027 -1.008 -1.699", "Si -0.892 2.398 -2.292", "Si -1.459 0.354 2.004", "O -1.293 0.159 0.378", "O 2.281 -1.021 1.493", "O 0.965 -2.928 0.037", "H 1.767 0.293 0.485", "H 0.546 -0.979 -2.520", "H -1.011 3.604 -1.441", "H 0.097 2.600 -3.375", "H -2.207 1.993 -2.837", "H -1.184 1.758 2.402", "H -2.855 0.004 2.357", "H -0.529 -0.538 2.743", "H 1.804 -1.770 1.054", "H 1.849 -0.923 2.355", "H 0.579 -2.301 -0.620", "H 0.201 -3.330 0.479"]}, "run_times": ["search by a learned potential (OrbMol-v2) plus a model of solvation, 5 runs (7 to 20 atoms): 35 to 967 s each on 16 vCPUs (AMD EPYC, Intel Xeon).", "convergence of saddles, with the descents to their ends, by B3LYP-D4 in C-PCM water, in PySCF, 17 runs (20 atoms): 38 to 1,488 s each on 8 vCPUs (AMD EPYC, Intel Xeon).", "relaxation of the lowest candidates by B3LYP-D4 in C-PCM water, in PySCF, 5 runs (20 atoms): 47 to 364 s each on 8 vCPUs (AMD EPYC, Intel Xeon).", "search by a learned potential (OrbMol-v2) plus a model of solvation, 2 runs (20 atoms): 270 to 365 s each on 32 vCPUs (AMD EPYC).", "vibrations by B3LYP-D4 in C-PCM water, in PySCF, 9 runs (13 to 20 atoms): 110 to 522 s each on 16 vCPUs (AMD EPYC, Intel Xeon).", "def2-TZVPD single points in PySCF, in four functionals in SMD water, and in ωB97M-V also in C-PCM and a vacuum, 18 runs (3 to 20 atoms): 18 to 507 s each on 4 vCPUs (AMD EPYC, Intel Xeon).", "relaxed scan of a bond by B3LYP-D4 in C-PCM water, in PySCF (20 atoms): 262 s on 8 vCPUs (AMD EPYC).", "relaxation of the lowest candidates by B3LYP-D4 in C-PCM water, in PySCF, 5 runs (3 to 14 atoms): 17 to 191 s each on 4 vCPUs (AMD EPYC).", "search by a learned potential (OrbMol-v2) plus a model of solvation, 3 runs (3 to 7 atoms): 10 to 306 s each on 4 vCPUs (AMD EPYC).", "vibrations by B3LYP-D4 in C-PCM water, in PySCF, 3 runs (3 to 7 atoms): 7 to 39 s each on 4 vCPUs (AMD EPYC)."]}